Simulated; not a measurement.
{"formula": "CaRh2RuO6", "space_group": "R3", "property": "band gap", "method": {"name": "HSE06, without phonons or spin–orbit coupling", "program": "dft", "known_error": "In our one test on a magnet of a 4d or 5d metal HSE06's gap was about 2 eV wider than the measured one, and in 44 magnetic insulators of 3d metals it missed by 0.7 eV on average."}, "notes": ["The remaining notes are on the crystal's structure and ground state.", "r²SCAN can choose the wrong magnetic order, or give one to a crystal that really has none."], "caution": "Some of these results are doubtful; see the notes after them.", "structure": {"cell": {"a": 5.267, "c": 14.189}, "sites": [["Ca", "3a", 0, 0, 0], ["Rh", "3a", 0, 0, 0.2047], ["Rh", "3a", 0, 0, 0.7134], ["Ru", "3a", 0, 0, 0.5162], ["O", "9b", 0.0156, 0.3418, 0.7864], ["O", "9b", 0.0694, 0.7043, 0.2747]], "relaxed_in": "r²SCAN", "starting_structure": "a calculated one from the Alexandria database"}, "values": {"band_gap_eV": 1.44, "gap_type": null, "least_direct_gap_eV": null}, "ground_state": {"method": "r²SCAN", "program": "dft", "energy_above_hull_meV_per_atom": 107, "band_gap_eV": 0.16, "magnetic_order": "ferromagnetic", "kind_of_order_is_decided_in_this_method": false}, "notes_on_the_results": {"notes": ["Whether the gap is direct is left open, since the calculated cell, of 40 atoms, is nearly 4 copies of a smaller one, whose bands it folds together.", "HSE06 can hold up moments and open a false gap in a compound of a 4d or 5d metal that is really a metal, as many ruthenates and molybdates are.", "The remaining notes are on the crystal's structure and ground state.", "The magnetic order is undecided, since an order that lay near or below parallel spins in rougher runs has no final run on this structure.", "A distortion to a lower symmetry shifts atoms by up to 0.04 Å, which is averaged out in the structure that is given.", "The ground state leaves out spin–orbit coupling, which is strong on Ru, and can change or remove the moments, and with them the order and any gap.", "The bands, in both functionals, are those of the cell of 40 atoms that gives the energy. It is made of copies or near copies of a smaller one, of 10 atoms, but a fresh r²SCAN run in that ended 2.6 meV per atom higher, with no gap on its own k-mesh. Such a difference can come from another state of the electrons, from a slight distortion that is lost, or from the k-mesh.", "A further r²SCAN start on the same structure and k-points, with the DFT code's light search for a lower state, ended at the same energy, as far as two builds can be compared. That search tries few states, and is no full test of this one's stability, so there may be a lower one, with other bands."]}, "run_times": {"this_property": ["HSE06 single point with band energies (40 atoms, 18 k-points, bands at 10 k-points, spin-polarised): 7.3 min on 32 vCPUs (Intel Xeon).", "PBEsol+U single point, 2 runs (40 atoms, 6 k-points, spin-polarised): 12 to 20 s each on 16 vCPUs (Intel Xeon).", "PBEsol+U search for the lowest filling of the orbitals (40 atoms, 6 k-points, spin-polarised, light settings): 6.2 min on 16 vCPUs (Intel Xeon).", "HSE06 single point with band energies (40 atoms, 18 k-points, bands at 10 k-points, spin-polarised): 25 min on 32 vCPUs (Intel Xeon).", "Together these used 19 vCPU-hours."]}}